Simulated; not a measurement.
{"title": "HBr turning OH into H₂O, on bare amorphous InGaZnO₄ (after 1 HBr), with its Br going to Ga", "sort": "an anion's removal by an acid", "process": "chemical etching, by neutral molecules or atoms in a vacuum, with no ions, light or solvent", "equation": "*Ga + *OH + HBr(g) → *Ga–Br + H₂O(g)", "notation": "A star marks an atom that is bound to the rest of the solid, a dot a dangling bond, and (g) one molecule or atom in the gas. A cation is written with every halogen that touches it, shared ones included, and without its other anions, so that isn't its valence.", "surface": "bare amorphous InGaZnO₄. The surface had already been through *Ga + *O + HBr(g) → *Ga–Br + *O–H. Each earlier step gave the lowest such product that a search found, whatever its barrier.", "molecules": ["HBr, hydrogen bromide"], "series": [{"series": "A molecule parts over two of the surface's atoms (the etchant: HBr; the proton's relay: none; the earlier steps: 1 × HBr on one anion; the atoms to which its halves are drawn: a cation and OH)", "what_changes": "the surface and its site", "here": "bare amorphous InGaZnO₄; Ga and OH"}, {"series": "A molecule parts over two of the surface's atoms (the etchant: HX; the proton's relay: none; the surface: bare amorphous InGaZnO₄; the earlier steps: 1 × HX on one O; the atoms to which its halves are drawn: Ga and OH)", "what_changes": "the halogen X", "here": "Br"}], "method": {"slab": "The slab was cut from a glass that the learned potential PET-MAD-S 1.6 quenched from the melt, and that r²SCAN+rVV10 relaxed to zero stress. Its lower part is held, and carries three split water molecules. That potential placed the water, and annealed the slab, and r²SCAN+rVV10 then chose among several forms. For this record DFT relaxed all but the 49 held atoms of the slab's 95 (Ga₁₂In₁₂Zn₁₂H₇O₅₁Br), in a periodic cell of 10.83 by 10.76 Å at 88° (1.16 nm²) that is 27.5 Å high.", "dft": "Plane-wave PAW DFT in our DFT code, with a cutoff of 540 eV (around which the plane waves fade out), the Γ point alone, Gaussian smearing of 0.01 eV and a dipole correction. Each gas is one molecule in a box, at the same cutoff. Structures were converged on r²SCAN+rVV10's own forces, to 0.03 eV/Å unless a doubt says otherwise, by our optimiser, in which a learned potential only chooses the next point. Each energy is then a single point with a search for lower electronic states, magnetic ones included. The values in HSE06-D3(BJ), rev-vdW-DF2, RPBE and ωB97M-V are such single points on r²SCAN+rVV10's structures, and not those methods' own minima or saddles. RPBE has no dispersion term, so can put a state that dispersion binds, as it does a large adsorbed molecule, far too high. VASP 6.6.1 repeated r²SCAN+rVV10's single points, with its own PAW datasets and a cutoff of 600 eV.", "search": "Paths were searched with the potential PET-MAD (PET-MAD-S 1.6, learned from r²SCAN without spin), with D3(BJ) added. From 3 choices of reacting atoms it relaxed 80 poses with the bonds half made, tried to climb from 16 of them to saddles, and drove the bonds from 10 other starts, and found 5 paths, repeats included. The choices were of these sorts: over two bonded atoms; over two atoms that aren't bonded. 2 of the lowest paths were then tried in DFT. The record gives one that runs downhill from the gas if there is one, and otherwise the lowest, preferring those without side reactions. A lower path, or another reaction altogether, may exist. Any barrier between the gas and the path's start wasn't searched for in DFT. Beside those counts, a second search from 40 new starts, with another learned potential, offered DFT no further path. The lowest product was also sought by a second search, from new starts. DFT also relaxed another form of the surface before the step, which was built with the same rearrangement as in one of the step's products.", "warnings": "The optimiser's points go through the program's interface for dynamics, which can warn of a trajectory's energy whenever the search jumps to an unrelated structure. A real change of electronic state at a given structure shows against its single point, and is then listed as a doubt."}, "known_errors": ["This sort of step hasn't been checked against measurements. Where 17 saddles from the same search were set against experiments, mostly for small molecules on silicon and metals, r²SCAN+rVV10's energy from the gas was off by 0.38 eV on average (70% of their mean size), and too low in 16.", "In a random 44 steps with a whole barrier, a harder search from another seed moved that by a mean 0.04 eV (3%), and lowered no highest saddle by over 0.05 eV, but in two it found only a barrier 0.3 or 0.5 eV (5 or 48%) higher. Of eight with a partial or stray path, it lowered one by 1.05 eV (75% of those barriers' mean). Of 11 with no barrier, it gave a saddle in one. ", "Energies are electronic ones, extrapolated to no smearing, with no zero-point, thermal or entropy terms and no spin–orbit coupling. They hold for this slab and coverage, and the slab's size wasn't varied for this case.", "A surface that earlier steps prepared may not be in its lowest form. "], "doubts": ["This is one patch of 1.2 nm² of one glass, whose sites differ from each other and from other patches'.", "Some of these results are doubtful; see the notes after them."], "reacting_bonds": {"mechanism_searched": "The molecule's Br goes to Ga. Its H goes to OH, which leaves as H₂O.", "site_and_mechanism": "over two bonded atoms", "bonds_to_form": ["Ga81–Br96", "O66–H97"], "bonds_to_break": ["Br96–H97"], "bonds_free_to_break_or_stay": ["O66–Ga81"]}, "outcome": "No saddle was found. The atoms were dragged into the product's bonding, and fell out of it when they were let go. So as far as it was followed, the step needs only the rise to the products apart. The rest of the way to the gas wasn't calculated.", "values": [{"quantity": "rise with no saddle", "definition": "The energy of the products apart less that of the path's start. r²SCAN+rVV10 found no saddle on the way. The other methods didn't test for one.", "eV": null, "withheld_because": ["The surface after the step isn't the equation's product, since Ga81–Br96 parted again as it relaxed."]}, {"quantity": "reaction energy", "definition": "The energy of the products apart less that of the reactants apart. It's negative where the step releases energy. The surface after was relaxed from this path's end, and may not be in its lowest form.", "eV": null, "withheld_because": ["The surface after the step isn't the equation's product, since Ga81–Br96 parted again as it relaxed."]}, {"quantity": "reaction energy to the lowest product found"}, {"quantity": "reaction energy, from a lower form of the surface", "definition": "The reaction energy to the lowest product found, but counted from another form of the surface before the step, which lies 0.40 eV lower in r²SCAN+rVV10 (with Zn62–Br94, O66–Ga83 and Zn73–Br94 formed, and Ga83–Br94 parted). This case's series take this value.", "eV": {"HSE06-D3(BJ)": -0.68, "ωB97M-V": -0.51}}], "states": {"about": "All of these are r²SCAN+rVV10's, unless a key names another method. An atom's number is its place in the cell, and a bonded neighbour is any atom within about 1.3 times the sum of the covalent radii, which at a saddle can be a mere contact. Energies count from the surface before the step, with any arriving gas far away. Stiff vibrations are the harmonic ones above 1300 cm⁻¹, of the atoms around the reacting bonds alone. A slab's gap and edges are those of the whole thin slab at its k-points, surface states and underside included, so they aren't the material's own. Where a molecule has no bound empty level, its LUMO is a state of its box. The dipole is the whole cell's, and is positive where its positive end is on top.", "in_order": [{"state": "the surface before the step", "is": "a minimum", "lengths_Å": {"O66–Ga81": 1.77}, "stiff_vibrations_per_cm": [3790], "bonded_neighbours_Å": {"O66": "H95 0.96, Ga81 1.77", "Ga81": "O66 1.77, O67 1.83, O79 1.88, O69 1.90"}, "bader_charges_e": {"O66": -1.22, "Ga81": 1.96}, "gap_eV": {"r²SCAN+rVV10": 1.86, "HSE06-D3(BJ)": 2.92}, "band_edges_from_the_vacuum_eV": {"r²SCAN+rVV10": {"highest_filled": -7.39, "lowest_empty": -5.53}, "HSE06-D3(BJ)": {"highest_filled": -8.18, "lowest_empty": -5.26}}, "dipole_e_Å": -1.38}, {"state": "the arriving gas", "is": "a molecule of HBr", "lengths_Å": {"Br96–H97": 1.42}, "stiff_vibrations_per_cm": [2637], "bonded_neighbours_Å": {"Br96": "H97 1.42", "H97": "Br96 1.42"}, "bader_charges_e": {"Br96": -0.13, "H97": 0.13}, "homo_lumo_gap_eV": {"r²SCAN+rVV10": 6.8, "HSE06-D3(BJ)": 7.31}}, {"state": "the path's start", "is": "a minimum", "energy_eV": -2.29, "lengths_Å": {"Ga81–Br96": 3.85, "O66–H97": 0.98, "Br96–H97": 2.44, "O66–Ga81": 1.96}, "stiff_vibrations_per_cm": [1629, 3289, 3449], "bonded_neighbours_Å": {"O66": "H97 0.98, H95 0.99, Ga81 1.96", "Ga81": "O67 1.77, O79 1.83, O69 1.83, O66 1.96", "Br96": "Zn62 2.47, Zn73 2.64", "H97": "O66 0.98"}, "bader_charges_e": {"O66": -1.21, "Ga81": 1.97, "Br96": -0.59, "H97": 0.63, "sum over the atoms from the gas": 0.04}, "gap_eV": {"r²SCAN+rVV10": 1.93, "HSE06-D3(BJ)": 3.05}, "dipole_e_Å": -0.96, "other_bonds_since_the_reactants": "Zn62–Br96 and Zn73–Br96 formed"}, {"state": "the path's end", "is": "no minimum, but the point to which the atoms were dragged", "energy_eV": -1.98, "lengths_Å": {"Ga81–Br96": 2.98, "O66–H97": 0.97, "Br96–H97": 2.82, "O66–Ga81": 1.98}, "other_bonds_since_the_reactants": "Zn62–Br96 and Zn73–Br96 formed"}, {"state": "the surface after the step", "is": "a minimum", "lengths_Å": {"Ga81–Br96": 4.06}, "bonded_neighbours_Å": {"Ga81": "O67 1.72, O79 1.80, O69 1.80", "Br96": "Zn62 2.44, Zn73 2.49"}, "bader_charges_e": {"Ga81": 1.89, "Br96": -0.55}, "gap_eV": {"r²SCAN+rVV10": 1.8, "HSE06-D3(BJ)": 2.91}, "band_edges_from_the_vacuum_eV": {"r²SCAN+rVV10": {"highest_filled": -7.15, "lowest_empty": -5.35}, "HSE06-D3(BJ)": {"highest_filled": -7.99, "lowest_empty": -5.07}}, "dipole_e_Å": -1.25, "other_bonds_since_the_reactants": "Zn62–Br96 and Zn73–Br96 formed"}, {"state": "the leaving gas", "is": "a molecule of H₂O", "lengths_Å": {"O66–H97": 0.96}, "stiff_vibrations_per_cm": [1642, 3810, 3911], "bonded_neighbours_Å": {"O66": "H97 0.96, H95 0.96", "H97": "O66 0.96"}, "bader_charges_e": {"O66": -1.13, "H97": 0.57}, "homo_lumo_gap_eV": {"r²SCAN+rVV10": 7.22, "HSE06-D3(BJ)": 7.97}}]}, "structures": {"about": "Positions in Å of the reacting groups and the atoms that hold them, with the vacuum along +z. The minima and saddles are r²SCAN+rVV10's. The slab is periodic in its plane, so two bonded atoms may be printed a cell apart.", "the path's start": "Zn62 9.42 10.83 15.76; O66 8.17 7.08 17.91; O67 7.90 7.79 15.03; O69 10.56 6.77 16.33; Zn73 11.57 8.33 16.15; O79 8.96 4.85 15.85; Ga81 8.75 6.65 16.08; H95 7.30 7.54 17.95; Br96 10.15 9.76 17.86; H97 8.82 7.75 18.22", "the surface after the step": "Zn62 9.42 10.81 15.78; O67 7.94 7.84 14.99; O69 10.59 6.76 16.30; Zn73 11.55 8.40 16.27; O79 9.01 4.82 15.83; Ga81 8.89 6.61 15.73; Br96 10.22 9.80 17.84"}, "notes_on_the_results": {"doubts": ["The path's start is a minimum at -2.29 eV in r²SCAN+rVV10, in which Br96–H97 parted already. No saddle was located for that, and the path covers only the way on from there.", "One of the potential's lowest adsorbed complexes reacted as DFT relaxed it, by this step or another, so there may be a way with no barrier."]}, "run_times": ["search for the lowest product with the learned potential PET-MAD and D3(BJ), 2 runs (95 to 97 atoms): 162 to 253 s each on 16 vCPUs (AMD EPYC).", "r²SCAN+rVV10 relaxation in our DFT code, with the learned potential PET-MAD choosing the steps, 12 runs (93 to 97 atoms): 34 to 244 s each on 16 vCPUs (AMD EPYC, Intel Xeon).", "r²SCAN+rVV10 single point in our DFT code, with a search for lower electronic states, 14 runs (93 to 97 atoms): 44 to 89 s each on 16 vCPUs (AMD EPYC, Intel Xeon, Intel Xeon 6975P-C).", "r²SCAN+rVV10 relaxation of a molecule in our DFT code, with the learned potential PET-MAD choosing the steps, 2 runs (2 to 3 atoms): 13 to 33 s each on 8 vCPUs (AMD EPYC, Intel Xeon).", "r²SCAN+rVV10 single point of a molecule in our DFT code, with a search for lower electronic states, 2 runs (2 to 3 atoms): 16 to 21 s each on 8 vCPUs (AMD EPYC).", "relaxations with the learned potential PET-MAD and D3(BJ), 2 runs (94 to 95 atoms): 108 to 135 s each on 8 vCPUs (Intel Xeon).", "search for the step's paths with the learned potential PET-MAD and D3(BJ) (97 atoms): 1,810 s on 16 vCPUs (AMD EPYC).", "starts for a second search with the learned potential PET-MAD and D3(BJ) (97 atoms): 173 s on 8 vCPUs (Intel Xeon).", "searches for saddles and their ends with a learned potential, and not DFT (97 atoms): 51 s on one shared H100.", "r²SCAN+rVV10 search for saddles and their ends in our DFT code, with the learned potential PET-MAD choosing the steps (97 atoms): 1,034 s on 16 vCPUs (AMD EPYC).", "first guesses at the step's saddles with the learned potential PET-MAD and D3(BJ) (97 atoms): 305 s on 16 vCPUs (AMD EPYC).", "relaxations with a learned potential, and not DFT (94 atoms): 30 s on one shared H100.", "checks of the proposed structures with the learned potential PET-MAD and D3(BJ) (97 atoms): 24 s on 8 vCPUs (Intel Xeon).", "rev-vdW-DF2 single point in our DFT code, with a search for lower electronic states, 3 runs (94 to 95 atoms): 42 to 58 s each on 16 vCPUs (AMD EPYC, Intel Xeon, Intel Xeon 6975P-C).", "RPBE single point in our DFT code, with a search for lower electronic states, 3 runs (94 to 95 atoms): 26 to 44 s each on 16 vCPUs (AMD EPYC, Intel Xeon 6975P-C).", "HSE06-D3(BJ) single point in our DFT code, with a search for lower electronic states, 2 runs (94 to 95 atoms): 16 s each on one H100.", "ωB97M-V single point in our DFT code, with a search for lower electronic states, 2 runs (94 to 95 atoms): 27 to 29 s each on one H100.", "rev-vdW-DF2 single point of a molecule in our DFT code, with a search for lower electronic states, 2 runs (2 to 3 atoms): 11 to 18 s each on 8 vCPUs (AMD EPYC).", "RPBE single point of a molecule in our DFT code, with a search for lower electronic states, 2 runs (2 to 3 atoms): 6 to 9 s each on 8 vCPUs (AMD EPYC, Intel Xeon).", "HSE06-D3(BJ) single point of a molecule in our DFT code, with a search for lower electronic states, 2 runs (2 to 3 atoms): 13 to 17 s each on 8 vCPUs (AMD EPYC, Intel Xeon).", "ωB97M-V single point of a molecule in our DFT code, with a search for lower electronic states, 2 runs (2 to 3 atoms): 33 to 45 s each on 8 vCPUs (AMD EPYC).", "HSE06-D3(BJ) single point in our DFT code, with a search for lower electronic states (95 atoms): 14 s on one H200.", "ωB97M-V single point in our DFT code, with a search for lower electronic states (95 atoms): 23 s on one H200.", "rev-vdW-DF2 single points on 2 structures in our DFT code, with a search for lower electronic states (97 atoms): 79 s on 16 vCPUs (AMD EPYC).", "RPBE single points on 2 structures in our DFT code, with a search for lower electronic states (97 atoms): 84 s on 16 vCPUs (Intel Xeon).", "HSE06-D3(BJ) single points on 2 structures in our DFT code, with a search for lower electronic states (97 atoms): 25 s on one H200.", "ωB97M-V single points on 2 structures in our DFT code, with a search for lower electronic states (97 atoms): 41 s on one H200.", "r²SCAN+rVV10 force constants by finite differences in our DFT code, 3 runs (94 to 97 atoms): 194 to 509 s each on 16 vCPUs (AMD EPYC, Intel Xeon).", "r²SCAN+rVV10 force constants by finite differences in our DFT code, 2 runs (2 to 3 atoms): 20 to 56 s each on 8 vCPUs (AMD EPYC, Intel Xeon)."]}